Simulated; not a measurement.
{"reaction": "[Ge(OH)₆]²⁻ + C₂H₂O₄ ⇌ [Ge(C₂O₄)(OH)₄]²⁻ + 2 H₂O", "what": "Exchange of hydroxide, oxide or water for C₂H₂O₄, to give Ge(IV) with 1 × oxalate, at a net charge of −2", "ligand": {"name": "oxalate", "as_a_neutral_molecule": "C₂H₂O₄", "SMILES_without_its_movable_protons,_and_with_its_donors_numbered": "[O-:1]C(=[O:2])C([O-:3])=[O:4]"}, "about": "An equilibrium in water at 25 °C and infinite dilution, of the sort that decides what wet etches, cleans and polishes dissolve and keep in solution. A complex here has one central atom, and is given in its lowest form found, with whatever number of bound waters that has. Ions and ligands are crossed to fill series, so many of these species would really precipitate, polymerise or react further, or form too slowly to be seen, and none of that is considered.", "series": ["Exchange of hydroxide, oxide or water for C₂H₂O₄, to give M(IV) with 1 × oxalate, at a net charge of −2", "Exchange of hydroxide, oxide or water for L, with a charge of 0, to give Ge(IV) with 1 × L, at a net charge of −2", "Exchange of hydroxide, oxide or water for C₂H₂O₄, to give Ge(IV) with n × oxalate, at a net charge of −2", "Exchange of hydroxide, oxide or water for C₂H₂O₄, to give Ge(IV) with 1 × oxalate, at a net charge of q"], "method": {"solvent": "There are two models of the water, both inside a continuum. The fuller one gives each solute 12 explicit outer waters, beyond any that are bound to its centre. The other has no outer waters. The continuum has no hydrogen bonds, and hydrates small or highly charged ions too weakly, so without outer waters a reaction that neutralises charge is often too favourable by many powers of ten.", "structures": "The learned potential OrbMol-v2, with a cheap continuum and corrections from DFT, searched the number of bound waters, the donors, the protons' places, the shape and the conformation. The lowest forms were then relaxed in B3LYP-D4 by PySCF, in C-PCM water with SMD's radii, with def2-SVP on H to F, def2-TZVP on heavier atoms (less the main groups' f functions), and diffuse functions on N, chalcogens and halogens. They were ranked by their free energy in ωB97M-V, the main method, less 8 kJ/mol for each bound water, which is our estimate of its gain from outer waters. The lowest was given outer waters, as were any close second and any likely form with one or two more bound waters, which may last only among outer ones. The lowest of those was then taken, by that method and the potential's vibrations, or by DFT's own where those were in doubt. It's used in every method. The model with no outer waters uses the form from which that cluster was begun, which needn't be its own lowest. Except under its clusters, a species is described below as it is with no outer waters.", "outer_waters": "The learned potential searched about 250 arrangements of the outer waters on that form, and B3LYP-D4 relaxed the whole of the likeliest cluster in which the solute keeps its protons and ligands. Its vibrations are from one-sided differences of DFT's forces, less the potential's estimate of their anharmonic error. A solute X has the chemical potential of X(H₂O)₁₂, less that of (H₂O)₁₂ at a twelfth of the liquid's concentration. One minimum so stands for the liquid's many arrangements. Bound waters may come off as it relaxes, which leaves more than 12 outer ones, and those further ones are subtracted at water's own chemical potential. The solute's conformation isn't searched again among the waters, so it may keep an inner hydrogen bond that they would really open. A free ligand, or an ion with only water's ligands, usually has the mean of two or three independent searches. Any CCSD(T) value with outer waters is ωB97M-V's, plus what CCSD(T) changes in the reaction without them, in which each proton is for this counted as H₃O⁺ less H₂O. There is none if a species has another form among the waters.", "free_energies": "All methods share the terms for nuclear motion: a rigid rotor with B3LYP-D4's unscaled harmonic vibrations, from differences of its forces, with Grimme's free-rotor entropy for modes under about 100 cm⁻¹. Small imaginary wavenumbers, which waters' nearly free turns often give, count as real. The terms include the spin's multiplicity and the symmetry number, which for a complex and its clusters is that of its donors on the nearest ideal polyhedron, halved if it's chiral and its ligand isn't. A linear complex has the whole molecule's, if that is larger. Other forms, conformers and orbital degeneracy aren't counted. Solutes are at 1 mol/L, and water is the pure liquid.", "energies": "Final energies are single points by PySCF, in the def2-TZVPD basis with density fitting, in SMD's continuum of water at 25 °C, with SMD18's radii for Br and I and at least 2 Å for each metal. Elements past Kr have def2's scalar-relativistic core potentials, and there is no other relativity, no spin–orbit coupling and no counterpoise correction. The second continuum is C-PCM, with 1.2 times the van der Waals radii (1.32 Å for H, and at least 2.4 Å for metals) and no surface tensions. The values in a vacuum are on the same structures. There most ions with two or more negative charges don't bind their last electrons, which only the basis holds in. CCSD(T) is a composite estimate of its basis limit in a vacuum, with ωB97M-V's solvation energy added: Hartree–Fock in quadruple zeta, MP2's correlation extrapolated from triple and quadruple zeta (both by PySCF), and Psi4's DLPNO-CCSD(T) less its local MP2 in triple zeta, with its normal cut-offs, but for a tight one on pairs and looser ones on triples. The bases are jun-cc-pV(n+d)Z for H, B to F and Al to Cl, cc-pwCVnZ for the d block, and aug-cc-pwCVnZ less its highest diffuse shell for the heavier p block, with core potentials from Cu on. The d block's outer cores and the heavier p block's d shells are correlated, and other cores are frozen. On 14 small reactions of ours, the local approximation was 0.014 eV (0.6% of their mean size) from canonical CCSD(T) on average, and at most 0.04 eV (3%), and bound every complex a little too weakly.", "water": "With outer waters, a water molecule's chemical potential is the step from (H₂O)₁₂ to (H₂O)₁₃, by the means of about 16 searches of each. Without them, it's that of one molecule in the continuum, at 55.34 mol/L.", "properties": "Charges, spins and Wiberg's bond orders are of ωB97M-V's orbitals in SMD, in intrinsic atomic orbitals that are built on the free atoms' Hartree–Fock orbitals. The frontier levels are that calculation's too, where the lowest empty one is often a diffuse state, and the dipole is about the centre of mass.", "tests": "Of 464 species that were searched again with twice the starts, 13 came out over 14 kJ/mol lower with outer waters, which is 2.5 powers of ten in a constant, and 13 as much higher. The largest fall was 25 kJ/mol. Of 925 searches of outer waters on ions that had several, 1 ended over 25 kJ/mol above their middle one, or the lower of two. Such a stray is left out, but wouldn't be noticed in a complex with a ligand, which nearly always has only one. In 189 reactions with no outer waters, ωB97M-V/def2-QZVPPD was 2.9 kJ/mol from the main method on average (4.2% of their free energies' mean size). In 189 reactions with no outer waters, ωB97M-V by Psi4 was 0.9 kJ/mol from the main method on average (1.3% of their free energies' mean size).", "runs": "The runs below include those on rival forms, whose warnings needn't apply to the forms that are used."}, "results": [{"model": "with 12 outer waters", "equation": "[Ge(OH)₆]²⁻ + C₂H₂O₄ ⇌ [Ge(C₂O₄)(OH)₄]²⁻ + 2 H₂O", "known_error": "We found too few measured constants of this sort to check it. As a rough guide, this is the check of our binding constants. Against 553 binding constants that were measured, or follow from measured constants, ωB97M-V's values with 12 outer waters were 2.5 powers of ten off on average (50% of their mean size), with a mean error of +1.8.", "scatter": "Independent searches of one solute's outer waters scatter by about 6 kJ/mol, which here is a standard deviation of about 1.3 in the value.", "log₁₀ K of exchange": {"ωB97M-V": 16.6, "PBE0-D3(BJ)": 16.6, "r²SCAN-D4": 14.1, "CCSD(T)": 17.5}, "agreement": "The 4 methods agree in sign, and span 3.4, or 20% of ωB97M-V's value. They share the structures and the model of the water, whose errors aren't in that spread."}, {"model": "with no outer waters", "equation": "[Ge(OH)₆]²⁻ + C₂H₂O₄ ⇌ [Ge(C₂O₄)(OH)₄]²⁻ + 2 H₂O", "known_error": "We found too few measured constants of this sort to check it. As a rough guide, this is the check of our binding constants. Against 553 binding constants that were measured, or follow from measured constants, ωB97M-V's values with no outer waters were 9.3 powers of ten off on average (185% of their mean size), with a mean error of +9.3.", "log₁₀ K of exchange": {"ωB97M-V": 26.2, "PBE0-D3(BJ)": 26.6, "r²SCAN-D4": 25.8, "LC-ωPBE-D3(BJ)": 27.3, "CCSD(T)": 27.1}, "agreement": "The 5 methods agree in sign, and span 1.5, or 6% of ωB97M-V's value. They share the structures and the model of the water, whose errors aren't in that spread.", "in_another_continuum": {"ωB97M-V in C-PCM": 30.1}}], "free_energy's_parts_kJ_per_mol": {"ωB97M-V energy in a vacuum": -243.9, "ωB97M-V SMD solvation": 112.2, "B3LYP-D4 nuclear motion, with spin and symmetry": -17.7, "total with no outer waters": -149.4, "ωB97M-V change to the model with outer waters": 54.5, "total with 12 outer waters": -94.9}, "species": [{"species": "[Ge(OH)₆]²⁻", "spin": "singlet", "coordination_number": 6, "shape": "octahedral", "bonds_to_the_centre": [{"donor": "OH", "B3LYP-D4_lengths_Å": [1.923, 1.923, 1.924, 1.924, 1.924, 1.924], "ωB97M-V_bond_orders": [0.54, 0.54, 0.54, 0.54, 0.54, 0.54]}], "ωB97M-V_charges_e": {"Ge": 1.64, "OH, on average": -0.61}, "most_positive_proton": {"on": "O", "ωB97M-V_charge_e": 0.369, "B3LYP-D4_bond_length_Å": 0.968}, "ωB97M-V_levels_eV": {"highest filled": -9.726, "lowest empty": 0.835}, "ωB97M-V_dipole_D": 0.03, "ωB97M-V_SMD_solvation_energy_kJ_per_mol": -951.3, "CCSD_T1_diagnostic": 0.0153, "B3LYP-D4_zero_point_energy_kJ_per_mol": 206.8, "B3LYP-D4_symmetric_stretch_of_the_bonds_to_the_centre_cm⁻¹": 544, "symmetry_number": 24, "searched": {"relaxations by the learned potential": 264, "constitutions ranked by DFT": 7, "forms that DFT began to relax": 6}, "its_clusters_with_outer_waters": [{"hydrogen_bonds_given_to_the_outer_waters": 4, "hydrogen_bonds_taken_from_them": 10, "ωB97M-V_charge_on_them_e": -0.78, "B3LYP-D4_bonds_to_the_centre_Å": {"OH": [1.905, 1.908, 1.915, 1.922, 1.926, 1.935]}, "ωB97M-V_chemical_potential_less_that_with_no_outer_waters_kJ_per_mol": -42.0}, {"hydrogen_bonds_given_to_the_outer_waters": 4, "hydrogen_bonds_taken_from_them": 10, "ωB97M-V_charge_on_them_e": -0.8, "B3LYP-D4_bonds_to_the_centre_Å": {"OH": [1.906, 1.907, 1.912, 1.922, 1.925, 1.933]}, "ωB97M-V_chemical_potential_less_that_with_no_outer_waters_kJ_per_mol": -44.6}, {"hydrogen_bonds_given_to_the_outer_waters": 2, "hydrogen_bonds_taken_from_them": 10, "ωB97M-V_charge_on_them_e": -0.8, "B3LYP-D4_bonds_to_the_centre_Å": {"OH": [1.903, 1.911, 1.911, 1.919, 1.929, 1.93]}, "ωB97M-V_chemical_potential_less_that_with_no_outer_waters_kJ_per_mol": -47.6}]}, {"species": "C₂H₂O₄", "spin": "singlet", "the_ligands'_movable_protons_are_on": {"carboxyl O": 2}, "most_positive_proton": {"on": "O", "ωB97M-V_charge_e": 0.444, "B3LYP-D4_bond_length_Å": 0.978}, "ωB97M-V_most_negative_donor's_charge_e": -0.55, "ωB97M-V_levels_eV": {"highest filled": -10.83, "lowest empty": 0.26}, "ωB97M-V_dipole_D": 4.28, "ωB97M-V_SMD_solvation_energy_kJ_per_mol": -45.9, "CCSD_T1_diagnostic": 0.0162, "B3LYP-D4_zero_point_energy_kJ_per_mol": 126.8, "symmetry_number": 1, "searched": {"relaxations by the learned potential": 176, "constitutions ranked by DFT": 1, "forms that DFT began to relax": 4}, "its_clusters_with_outer_waters": [{"hydrogen_bonds_given_to_the_outer_waters": 2, "hydrogen_bonds_taken_from_them": 3, "ωB97M-V_charge_on_them_e": 0.19, "ωB97M-V_chemical_potential_less_that_with_no_outer_waters_kJ_per_mol": -1.9}, {"hydrogen_bonds_given_to_the_outer_waters": 2, "hydrogen_bonds_taken_from_them": 2, "ωB97M-V_charge_on_them_e": 0.16, "ωB97M-V_chemical_potential_less_that_with_no_outer_waters_kJ_per_mol": -6.9}, {"hydrogen_bonds_given_to_the_outer_waters": 2, "hydrogen_bonds_taken_from_them": 4, "ωB97M-V_charge_on_them_e": 0.23, "ωB97M-V_chemical_potential_less_that_with_no_outer_waters_kJ_per_mol": -8.8}]}, {"species": "[Ge(C₂O₄)(OH)₄]²⁻", "spin": "singlet", "coordination_number": 6, "shape": "octahedral", "opposite_each_other": ["OH and OH", "OH and carboxyl O of C₂O₄", "OH and carboxyl O of C₂O₄"], "bonds_to_the_centre": [{"donor": "carboxyl O of C₂O₄", "B3LYP-D4_lengths_Å": [2.044, 2.045], "ωB97M-V_bond_orders": [0.37, 0.37]}, {"donor": "OH", "B3LYP-D4_lengths_Å": [1.861, 1.861, 1.873, 1.873], "ωB97M-V_bond_orders": [0.61, 0.61, 0.61, 0.61]}], "ωB97M-V_charges_e": {"Ge": 1.67, "C₂O₄": -1.45, "OH, on average": -0.56}, "most_positive_proton": {"on": "O", "ωB97M-V_charge_e": 0.386, "B3LYP-D4_bond_length_Å": 0.968}, "ωB97M-V_levels_eV": {"highest filled": -9.848, "lowest empty": 0.848}, "ωB97M-V_dipole_D": 8.34, "ωB97M-V_SMD_solvation_energy_kJ_per_mol": -823.4, "CCSD_T1_diagnostic": 0.0161, "B3LYP-D4_zero_point_energy_kJ_per_mol": 209.9, "symmetry_number": 2, "searched": {"relaxations by the learned potential": 440, "constitutions ranked by DFT": 27, "forms that DFT began to relax": 11}, "B3LYP-D4_harmonic_wavenumbers_cm⁻¹": "67 76 150 153 164 199 214 221 237 245 267 278 280 282 304 314 356 486 489 542 552 573 584 597 785 854 867 881 900 909 912 1328 1426 1688 1696 3804 3805 3806 3808", "B3LYP-D4_atoms_Å": "Ge 0.000 0.000 0.000; O -1.875 0.704 -0.409; C -2.174 1.852 0.077; O -3.253 2.432 -0.057; C -1.021 2.512 0.898; O 0.041 1.799 0.968; O -1.179 3.623 1.408; O -0.424 -1.606 -0.838; O 1.794 -0.265 0.419; O -0.638 -0.655 1.635; O 0.476 0.876 -1.585; H 1.443 0.897 -1.640; H -0.927 -1.570 1.501; H -0.183 -1.541 -1.774; H 1.851 -0.702 1.281", "its_clusters_with_outer_waters": [{"hydrogen_bonds_given_to_the_outer_waters": 3, "hydrogen_bonds_taken_from_them": 8, "ωB97M-V_charge_on_them_e": -0.46, "B3LYP-D4_bonds_to_the_centre_Å": {"carboxyl O of C₂O₄": [2.04, 2.046], "OH": [1.852, 1.86, 1.861, 1.876]}, "ωB97M-V_chemical_potential_less_that_with_no_outer_waters_kJ_per_mol": -14.2}], "the_first_cluster's_B3LYP-D4_atoms_Å": "Ge 0.000 0.000 0.000; O -1.891 0.588 -0.515; C -2.196 1.788 -0.222; O -3.248 2.356 -0.554; C -1.117 2.545 0.604; O -0.064 1.861 0.834; O -1.321 3.704 0.977; O -0.326 -1.684 -0.698; O 1.786 -0.167 0.495; O -0.678 -0.538 1.664; O 0.444 0.804 -1.618; H 1.403 0.924 -1.757; H -0.885 -1.483 1.633; H 0.083 -1.799 -1.583; H 1.890 -0.749 1.279; O -2.646 0.848 2.898; H -2.206 1.626 3.270; H -1.920 0.343 2.446; O -1.059 1.320 -3.770; H -0.553 1.153 -2.929; H -2.011 1.305 -3.526; O -4.195 4.924 -0.051; H -3.802 4.033 -0.191; H -5.072 4.868 -0.457; O 3.289 1.256 -2.280; H 3.373 0.285 -2.144; H 3.436 1.625 -1.381; O -3.808 1.343 -3.097; H -4.270 2.024 -3.608; H -3.752 1.707 -2.184; O 0.957 -2.253 -3.138; H 0.567 -1.748 -3.900; H 0.868 -3.189 -3.371; O -0.138 -0.797 -5.156; H -0.881 -1.267 -5.564; H -0.548 -0.018 -4.687; O 2.159 -2.105 2.506; H 3.090 -2.374 2.487; H 1.694 -2.748 1.912; O 0.768 4.888 2.378; H 0.023 4.471 1.885; H 0.429 5.754 2.648; O 3.129 -1.452 -1.546; H 2.653 -1.060 -0.772; H 2.410 -1.759 -2.138; O 0.730 -3.667 0.769; H 0.341 -2.945 0.197; H 1.307 -4.173 0.177; O 3.355 2.012 0.427; H 4.181 1.802 0.886; H 2.779 1.208 0.547"}], "run_times": ["a search by a learned potential (OrbMol-v2, with a cheap continuum), with single points by B3LYP-D4 in C-PCM water in PySCF, 3 runs (3 to 13 atoms): 18 to 113 s each on 8 vCPUs (AMD EPYC).", "relaxation of the likeliest forms by B3LYP-D4 in C-PCM water, in PySCF, 3 runs (13 to 15 atoms): 127 to 440 s each on 8 vCPUs (Intel Xeon).", "a search by a learned potential (OrbMol-v2, with a cheap continuum), with single points and forces by B3LYP-D4 in C-PCM water in PySCF (13 atoms): 103 s on 8 vCPUs (Intel Xeon).", "relaxation of the likeliest forms by B3LYP-D4 in C-PCM water, in PySCF, 2 runs (3 to 8 atoms): 17 to 76 s each on 4 vCPUs (AMD EPYC).", "vibrations by B3LYP-D4 in C-PCM water, in PySCF, 2 runs (3 to 8 atoms): 5 to 92 s each on 4 vCPUs (AMD EPYC).", "def2-TZVPD single points in PySCF, in four functionals in SMD water, and in ωB97M-V also in C-PCM and a vacuum, 11 runs (3 to 15 atoms): 11 to 423 s each on 4 vCPUs (AMD EPYC, Intel Xeon).", "vibrations by B3LYP-D4 in C-PCM water, in PySCF, 2 runs (13 to 15 atoms): 119 to 256 s each on 16 vCPUs (AMD EPYC, Intel Xeon).", "a search of outer waters by a learned potential (OrbMol-v2, with a cheap continuum), 7 runs (44 to 51 atoms): 677 to 940 s each on 32 vCPUs (AMD EPYC, Intel Xeon).", "relaxation with outer waters by B3LYP-D4 in C-PCM water, in PySCF, 7 runs (44 to 51 atoms): 292 to 1,208 s each on 16 vCPUs (AMD EPYC, Intel Xeon).", "vibrations with outer waters by B3LYP-D4 in C-PCM water, in PySCF, 11 runs (44 to 51 atoms): 1,257 to 2,374 s each on 32 vCPUs (AMD EPYC).", "def2-TZVPD single points in PySCF, in three functionals in SMD water, 6 runs (44 to 49 atoms): 649 to 946 s each on 16 vCPUs (AMD EPYC, Intel Xeon).", "a search by a learned potential (OrbMol-v2, with a cheap continuum), with single points and forces by B3LYP-D4 in C-PCM water in PySCF, 2 runs (18 atoms): 217 to 222 s each on 16 vCPUs (AMD EPYC).", "def2-TZVPD single points in PySCF, in three functionals in SMD water (51 atoms): 682 s on 32 vCPUs (Intel Xeon)."]}